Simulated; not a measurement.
{"material": "amorphous SiO₂/largely crystalline HfO₂ with an oxide layer of 50% Nd and 50% U, at 3.6×10¹⁴ cations/cm²", "family": "thinner and thicker dipole layers between amorphous silica and largely crystalline hafnia", "design": {"dopant": "U", "codopant": "Nd", "share": 50, "cations": 4}, "added_cations_1e14_per_cm2": {"Nd": 1.81, "U": 1.81}, "method": "Learned potentials made this structure. NEP89 quenched the two films, and PET-MAD relaxed them, and then, with every mass set to 25 u, melted the middle of the stack at 5000 K, held it at 3200 K for 4.5 ps, cooled it to 1400 K in 9 ps and then to 100 K, and relaxed it. r²SCAN in our DFT code at 500 eV (PAW, Γ point, dipole correction) then relaxed it for up to 12 steps, towards 0.12 eV/Å. Atoms tagged 0 stayed where the potentials put them, and those tagged 2 moved as one body. The undoped stacks' and crystalline oxides' values were calculated beforehand in our DFT code, with the same PAW files. A threshold shift is the vacuum step of a blank, which is the same stack with a layer of HfO₂, less this stack's. The learned potential is poor for open 4f shells, so it melted La in place of Nd, and only the DFT relaxation tells the two apart. There Nd is trivalent, with its 4f electrons held in the core, so their levels are left out of the gap. The blank's layer has as many cations as this one. What HSE06 adds to the blank is taken from a blank with eight. No cell was tested for whether bonds still join the silica to the hafnia.", "check_against_measurements": "At this dose the method failed its check. With La, Al and Y, mean shifts from the blank were 0.165 V off, where predicting no shift gives 0.166, though the three came out in the measured order. From the stack with no layer, which wasn't the check's zero, they were 0.05 V off. The measured values were interpolated or scaled from other doses, and the other elements and quantities are unchecked at this one. No measured shift was compared for Nd. No measured shift was compared for U.", "limits": "There is no silicon channel, gate metal or fixed charge, and the layer was put at the interface by hand. The potentials have no explicit long-range electrostatics. PET-MAD's energies favour large dipoles more than r²SCAN's do, so it probably exaggerates differences between layers. The slab's free faces can set its gap. The melt's height is fixed by an assumed volume for each oxide, which the added thickness mostly repeats.", "note": "This is one small glass. Its step scatters from glass to glass by 0.6 to 1.2 V, depending on the layer, so only the mean of many is a prediction. A state's shares are as our DFT code divides it among the atoms, and another division would give other shares.", "caution": "Some of these results are doubtful; see the notes after them.", "zero_of_the_shifts": "The blank only adds HfO₂ to HfO₂, which should shift nothing, yet its vacuum step lies 0.21 ± 0.05 V from that of the stack with no layer, for an unknown cause. So the zero of these shifts is unsure by about that much, and those from the blank were mostly more negative than the measured ones.", "threshold_shift_of_all_cells_V": {"mean": -0.228, "standard_error": 0.063, "cells": 125, "mean_from_the_stack_with_no_layer": -0.016}, "r2SCAN": {"vacuum_step_hafnia_less_silica_eV": -1.622, "slab_gap_eV": 1.481, "highest_filled_state_shares": {"Si": 0.0, "O": 0.95, "Hf": 0.04, "Nd": 0.0, "U": 0.0}, "lowest_empty_state_shares": {"Si": 0.0, "O": 0.11, "Hf": 0.01, "Nd": 0.0, "U": 0.89}, "threshold_shift_V": 0.02, "largest_force_left_eV_per_angstrom": 0.085, "dopants": {"Nd": {"effective_coordination_number": 4.63, "oxygen_bond_angstrom": 2.359, "share_of_its_oxygens_on_Si": 0.2, "share_of_its_oxygens_on_Hf": 0.8}, "U": {"effective_coordination_number": 3.07, "oxygen_bond_angstrom": 1.918, "share_of_its_oxygens_on_Si": 0.0, "share_of_its_oxygens_on_Hf": 0.67}}, "Si_O_Si_bridges": 43, "oxygens_on_one_Si": 10, "O_O_bonds": 0}, "structure_from_the_learned_potentials": {"cell_angstrom": [10.5, 10.5, 28.0], "elements": "Si Si O O Si O O Si O Si Si Si O O O O Si Si O O O O Si O O O O O Si O Si O O O O O Si O Si O Si O O O O O O O O O Si O Si Si Si Si O Si O O O O O Si Si O O O O O O Si O O O O O O Hf O O O O O Hf O O Hf O Hf O O Hf O O O Hf Hf O Hf Hf O O Hf O O O O Hf Hf O Hf Hf Hf O O O O Hf O O O O O O O Hf O Hf Hf O O Hf O O O O Hf Hf Hf O Hf O O Nd O U U Nd O O O O O O O O", "tags": "1001111011100101110100101010010110101001110001111110100011100001001110101122122121122222211111211212222112122221212111122211111121222121212111221111111111111", "positions_angstrom": [[5.261, 4.076, 13.774], [10.06, 7.42, 6.148], [2.42, 7.739, 7.286], [3.665, 8.12, 9.61], [4.826, 6.504, 15.682], [0.588, 3.477, 9.244], [6.206, 5.659, 9.968], [6.4, 3.985, 6.694], [6.015, 0.079, 10.674], [2.45, 1.612, 11.794], [8.428, 2.347, 10.998], [7.18, 6.887, 5.842], [9.618, 8.591, 7.2], [4.018, 1.248, 11.932], [2.889, 2.609, 8.21], [0.665, 9.331, 9.694], [0.669, 3.671, 10.838], [7.516, 4.836, 9.436], [6.654, 5.325, 5.752], [0.509, 5.225, 11.178], [2.307, 5.9, 5.49], [6.117, 7.909, 5.111], [4.953, 5.169, 10.884], [0.992, 3.598, 6.684], [4.106, 4.247, 9.86], [8.722, 7.001, 5.282], [9.87, 7.593, 11.236], [6.251, 1.048, 8.258], [8.091, 9.01, 7.564], [5.336, 4.271, 12.169], [3.432, 8.661, 8.136], [1.968, 0.791, 10.49], [9.038, 6.918, 14.907], [0.709, 1.144, 8.132], [9.939, 2.769, 11.449], [4.889, 4.062, 7.264], [9.563, 6.01, 11.246], [2.571, 5.163, 7.965], [4.986, 8.916, 5.736], [1.942, 7.996, 11.623], [1.514, 0.083, 9.091], [0.167, 9.057, 15.33], [0.806, 8.001, 5.244], [0.138, 6.085, 6.909], [6.625, 2.439, 6.113], [9.005, 1.085, 14.529], [8.387, 1.17, 9.89], [8.833, 5.442, 12.559], [6.719, 3.485, 14.292], [8.807, 5.727, 9.807], [3.486, 7.881, 11.187], [2.778, 10.134, 8.129], [0.518, 8.715, 11.225], [1.266, 2.675, 8.019], [3.678, 4.028, 8.33], [6.469, 0.862, 6.633], [4.119, 6.43, 11.477], [5.042, 10.488, 11.941], [7.576, 3.537, 10.369], [7.447, 4.266, 7.893], [7.717, 10.283, 6.577], [4.834, 8.659, 7.342], [3.55, 8.438, 5.049], [7.066, 0.33, 9.486], [1.484, 5.181, 6.739], [7.299, 7.582, 7.327], [2.062, 3.155, 11.49], [7.705, 9.408, 9.061], [7.635, 1.817, 12.256], [5.354, 0.035, 5.708], [4.29, 9.055, 11.972], [2.321, 7.546, 5.671], [4.166, 7.887, 15.107], [6.147, 0.933, 15.762], [3.738, 4.335, 22.9], [6.184, 7.829, 22.947], [7.696, 2.46, 17.21], [6.503, 6.078, 21.135], [7.62, 0.83, 21.415], [3.594, 6.1, 16.686], [3.782, 6.074, 20.939], [2.483, 9.0, 17.129], [7.852, 7.468, 19.266], [9.037, 9.577, 20.938], [7.621, 4.329, 21.421], [8.991, 7.83, 22.896], [3.737, 0.83, 22.89], [2.372, 7.827, 21.417], [6.179, 0.825, 22.94], [1.085, 3.854, 17.562], [1.05, 1.004, 15.828], [7.561, 4.444, 19.344], [7.154, 1.506, 14.111], [2.499, 4.212, 19.301], [8.985, 0.832, 22.892], [5.045, 5.525, 14.441], [5.192, 9.662, 15.29], [10.285, 6.077, 22.524], [2.554, 7.916, 19.353], [2.372, 4.329, 21.421], [5.037, 9.575, 22.519], [6.502, 2.58, 21.133], [1.257, 9.578, 21.137], [2.732, 1.921, 15.176], [1.758, 1.362, 13.284], [6.182, 4.324, 22.951], [3.552, 0.216, 15.119], [9.031, 2.583, 20.939], [5.034, 6.076, 22.527], [2.369, 0.829, 21.42], [3.782, 2.585, 20.94], [3.354, 6.092, 18.766], [7.623, 7.827, 21.421], [4.045, 2.824, 18.818], [1.253, 6.077, 21.13], [1.314, 6.441, 14.768], [5.324, 9.563, 17.332], [0.078, 2.144, 18.173], [9.694, 6.414, 18.838], [8.989, 4.335, 22.897], [3.785, 9.575, 20.934], [1.252, 2.578, 21.13], [2.559, 0.51, 19.16], [0.157, 9.8, 12.361], [4.964, 4.601, 18.595], [2.915, 2.775, 17.11], [3.908, 9.446, 18.824], [5.143, 1.173, 18.769], [10.284, 9.577, 22.526], [6.579, 6.093, 18.47], [0.934, 7.825, 22.947], [0.928, 0.829, 22.948], [5.034, 2.578, 22.526], [6.212, 6.602, 16.506], [0.932, 4.325, 22.947], [10.29, 7.996, 17.64], [3.741, 7.828, 22.889], [8.768, 2.847, 18.816], [10.283, 2.578, 22.524], [6.787, 0.722, 17.687], [7.095, 8.849, 15.016], [0.192, 0.193, 14.149], [6.508, 9.576, 21.127], [9.031, 6.08, 20.938], [0.506, 10.459, 17.936], [0.411, 3.929, 15.757], [1.766, 7.578, 16.051], [8.54, 8.173, 16.193], [9.016, 4.629, 14.64], [8.345, 9.818, 17.236], [10.138, 4.467, 18.868], [1.366, 6.004, 17.767], [4.08, 3.089, 14.242], [4.981, 7.358, 18.858], [7.943, 1.009, 19.333], [8.501, 6.003, 17.332], [5.84, 0.048, 13.358]]}, "structure_after_r2SCAN": {"cell_angstrom": [10.5, 10.5, 28.0], "elements": "Si Si O O Si O O Si O Si Si Si O O O O Si Si O O O O Si O O O O O Si O Si O O O O O Si O Si O Si O O O O O O O O O Si O Si Si Si Si O Si O O O O O Si Si O O O O O O Si O O O O O O Hf O O O O O Hf O O Hf O Hf O O Hf O O O Hf Hf O Hf Hf O O Hf O O O O Hf Hf O Hf Hf Hf O O O O Hf O O O O O O O Hf O Hf Hf O O Hf O O O O Hf Hf Hf O Hf O O Nd O U U Nd O O O O O O O O", "tags": "1001111011100101110100101010010110101001110001111110100011100001001110101122122121122222211111211212222112122221212111122211111121222121212111221111111111111", "positions_angstrom": [[5.362, 4.149, 13.73], [10.06, 7.42, 6.148], [2.42, 7.739, 7.286], [3.693, 8.139, 9.608], [4.879, 6.589, 15.612], [0.58, 3.49, 9.227], [6.226, 5.698, 9.929], [6.4, 3.985, 6.694], [6.046, 0.082, 10.661], [2.491, 1.655, 11.733], [8.45, 2.378, 10.966], [7.18, 6.887, 5.842], [9.618, 8.591, 7.2], [4.056, 1.295, 11.871], [2.889, 2.609, 8.21], [0.67, 9.331, 9.684], [0.677, 3.689, 10.816], [7.542, 4.879, 9.414], [6.654, 5.325, 5.752], [0.518, 5.242, 11.152], [2.307, 5.9, 5.49], [6.117, 7.909, 5.111], [4.982, 5.209, 10.852], [0.992, 3.598, 6.684], [4.124, 4.272, 9.852], [8.722, 7.001, 5.282], [9.889, 7.61, 11.267], [6.251, 1.048, 8.258], [8.091, 9.01, 7.564], [5.412, 4.319, 12.131], [3.432, 8.661, 8.136], [1.974, 0.8, 10.474], [9.038, 7.039, 14.807], [0.709, 1.144, 8.132], [9.968, 2.762, 11.432], [4.889, 4.062, 7.264], [9.576, 6.028, 11.237], [2.571, 5.163, 7.965], [4.986, 8.916, 5.736], [1.971, 8.018, 11.604], [1.514, 0.084, 9.082], [0.23, 9.109, 15.264], [0.806, 8.001, 5.244], [0.138, 6.085, 6.909], [6.625, 2.439, 6.113], [9.068, 1.191, 14.453], [8.406, 1.199, 9.861], [8.856, 5.437, 12.542], [6.835, 3.598, 14.269], [8.826, 5.781, 9.788], [3.52, 7.916, 11.184], [2.778, 10.134, 8.129], [0.542, 8.722, 11.213], [1.266, 2.675, 8.019], [3.678, 4.028, 8.33], [6.469, 0.862, 6.633], [4.16, 6.466, 11.473], [5.072, 10.528, 11.92], [7.627, 3.591, 10.355], [7.447, 4.266, 7.893], [7.717, 10.283, 6.577], [4.834, 8.659, 7.342], [3.55, 8.438, 5.049], [7.089, 0.342, 9.474], [1.484, 5.181, 6.739], [7.299, 7.582, 7.327], [2.093, 3.193, 11.436], [7.726, 9.416, 9.062], [7.61, 1.864, 12.203], [5.354, 0.035, 5.708], [4.301, 9.103, 11.979], [2.321, 7.546, 5.671], [4.196, 7.963, 15.043], [6.206, 1.005, 15.707], [3.829, 4.417, 22.812], [6.274, 7.911, 22.86], [7.75, 2.557, 17.147], [6.594, 6.159, 21.048], [7.711, 0.911, 21.328], [3.658, 6.17, 16.62], [3.873, 6.156, 20.852], [2.531, 9.085, 17.046], [7.936, 7.535, 19.158], [9.128, 9.659, 20.851], [7.711, 4.41, 21.334], [9.082, 7.912, 22.809], [3.828, 0.912, 22.803], [2.462, 7.908, 21.33], [6.269, 0.907, 22.853], [1.15, 3.909, 17.456], [1.125, 1.058, 15.755], [7.679, 4.546, 19.254], [7.21, 1.591, 14.068], [2.574, 4.29, 19.206], [9.076, 0.913, 22.804], [5.096, 5.593, 14.386], [5.257, 9.736, 15.229], [10.376, 6.159, 22.437], [2.631, 7.987, 19.266], [2.462, 4.41, 21.334], [5.127, 9.657, 22.432], [6.593, 2.661, 21.046], [1.348, 9.66, 21.05], [2.807, 1.992, 15.093], [1.814, 1.42, 13.233], [6.273, 4.406, 22.864], [3.624, 0.296, 15.089], [9.121, 2.664, 20.852], [5.125, 6.158, 22.44], [2.459, 0.911, 21.332], [3.872, 2.667, 20.853], [3.434, 6.169, 18.698], [7.714, 7.909, 21.334], [4.117, 2.914, 18.723], [1.343, 6.159, 21.043], [1.334, 6.497, 14.757], [5.41, 9.631, 17.271], [0.147, 2.211, 18.075], [9.758, 6.463, 18.754], [9.08, 4.417, 22.81], [3.875, 9.657, 20.847], [1.342, 2.66, 21.042], [2.605, 0.564, 19.052], [0.198, 9.83, 12.336], [5.054, 4.668, 18.509], [2.978, 2.858, 17.006], [3.971, 9.525, 18.744], [5.204, 1.265, 18.69], [10.375, 9.659, 22.439], [6.649, 6.159, 18.38], [1.024, 7.907, 22.86], [1.018, 0.911, 22.861], [5.124, 2.66, 22.439], [6.275, 6.715, 16.416], [1.023, 4.407, 22.86], [10.363, 8.081, 17.558], [3.832, 7.91, 22.802], [8.86, 2.914, 18.736], [10.373, 2.66, 22.437], [6.859, 0.81, 17.622], [7.187, 8.954, 14.95], [0.236, 0.278, 14.078], [6.598, 9.658, 21.04], [9.122, 6.161, 20.851], [0.611, 10.542, 17.783], [0.399, 4.002, 15.688], [1.809, 7.645, 16.013], [8.613, 8.278, 16.131], [8.986, 4.77, 14.674], [8.468, 9.964, 17.119], [10.231, 4.535, 18.775], [1.436, 6.094, 17.66], [4.222, 3.118, 14.208], [5.058, 7.422, 18.769], [8.023, 1.08, 19.251], [8.588, 6.077, 17.208], [5.875, 0.125, 13.332]]}, "notes_on_the_results": {"known_limit": "Where our DFT code holds a lanthanide's 4f shell in the core, it uses pslibrary's PAW files with an added f projector. That projector was set by agreement with VASP, so a repeat in VASP isn't wholly independent. "}, "run_times": ["melt and quench of 2 cells with the learned potential PET-MAD, 64 runs (157 atoms): 1,991 to 5,179 s each on 4 vCPUs (AMD EPYC, Intel Xeon).", "r²SCAN relaxation in our DFT code, 126 runs (157 atoms): 367 to 2,082 s each on 16 vCPUs (AMD EPYC, Intel Xeon).", "HSE06 single point in our DFT code, 4 runs (157 atoms): 545 to 947 s each on 16 vCPUs (AMD EPYC)."]}